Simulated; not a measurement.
{"formula": "V2AlC", "space_group": "P6_3/mmc", "property": "the optical frequencies, with the atoms that move in each", "method": {"name": "lattice dynamics at Γ, starting from the crystal as relaxed in revPBE", "program": "our DFT code", "run_in": "revPBE", "as_run": ["Our DFT code calculated the vibrations at Γ by perturbation theory in revPBE, for the relaxed crystal."], "in_general": "The harmonic frequencies at the zone centre of the primitive cell are calculated in the ground state's own method and magnetic order, for a metal or an insulator. They leave out the longitudinal shift, anharmonicity and the rest of the zone, so they can't show that a crystal is stable. Against 15 or more crystals' measurements, r²SCAN's and HSE06's highest frequency was typically 2 or 3% off, more if soft. Our DFT code gives the force constants, or VASP the forces on displaced atoms, from which our own scripts take them. The scripts impose the crystal's symmetry and the acoustic sum rule, and find the modes."}, "notes": ["Our DFT code calculated the vibrations at Γ by perturbation theory in revPBE, for the relaxed crystal."], "structure": {"cell": {"a": 2.919, "c": 13.201}, "sites": [["V", "4f", "1/3", "2/3", 0.585], ["Al", "2c", "1/3", "2/3", 0.25], ["C", "2a", 0, 0, 0]], "relaxed_in": "revPBE", "starting_structure": "a calculated one from the Materials Project"}, "values": {"lowest_optical_vibration_at_Γ_in_cm⁻¹": 106, "highest_vibration_at_Γ_without_the_longitudinal_shift_in_cm⁻¹": 686}, "notes_on_the_results": {"notes": ["Optical vibrations at Γ in cm⁻¹, each with the element that has the largest share of its kinetic energy: 106 (×2, 90% V), 155 (×2, 89% Al), 159 (90% V), 188 (×2, 81% Al), 252 (×2, 100% V), 252 (×2, 89% V), 256 (66% Al), 341 (81% Al), 351 (100% V), 376 (66% V), 652 (90% C), 652 (90% C), 685 (×2, 90% C), 686 (×2, 90% C).", "Each element's frequency in cm⁻¹, if one of its atoms moved in every primitive cell, all in step, with the other atoms held, as a root mean square over sites and directions: V 264, Al 223 and C 640. That leaves out the forces between an atom and its own copies, the nearest 2.9 Å away, so an atom that moved alone could be far faster. The root mean square of all the frequencies at Γ, with the three acoustic ones as zero, is 387 cm⁻¹."]}, "run_times": {"this_calculation": ["Our DFT code, revPBE DFPT Γ-point phonons with their ground state (8 atoms, 1,156 k-points): 1.8 min on 16 vCPUs (AMD EPYC)."]}}